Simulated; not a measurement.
{"formula": "NaBiCd2Cl8", "space_group": "P2/m", "property": "Bader charges", "method": {"name": "r²SCAN+rVV10, with Bader's analysis of the density", "program": "our DFT code", "known_error": "In our tests on over 100 crystals, our DFT code's and VASP's mean charges of an element differed by 0.01 e in the median, and by about 0.3 e at most, in perchlorates, where our DFT code's match a calculation with all the electrons."}, "notes": ["A Bader charge is not an oxidation state: in a salt it's usually smaller, and in an alloy it also counts how the atoms share the space.", "Our own script averages the atoms' charges, and gives any maximum of the density on a bond between two like atoms of a non-metal or metalloid to those atoms.", "The values leave out spin–orbit coupling.", "The remaining notes are on the crystal's structure and ground state.", "Without spin–orbit coupling, the gap in r²SCAN+rVV10 of a compound of Pb, Bi or Po can be far wider than the real one, as it is in PbTe and Bi₂Te₃.", "With spin–orbit coupling a gap in r²SCAN+rVV10 is usually too narrow, so it needn't be nearer the real one than the gap without."], "values": {"mean_charges_e": {"Na": 0.88, "Bi": 1.78, "Cd": 1.24, "Cl": -0.64}, "mean_basin_volumes_Å3": {"Na": 8.8, "Bi": 20.3, "Cd": 16.1, "Cl": 30.9}}, "structure": {"cell": {"a": 6.056, "b": 7.97, "c": 6.414, "beta": 90.01}, "sites": [["Na", "1a", 0, 0, 0], ["Bi", "1b", 0, 0.5, 0], ["Cd", "2l", 0.5, 0.2374, 0.5], ["Cl", "2m", 0.263, 0, 0.3451], ["Cl", "2n", 0.2647, 0.5, 0.3506], ["Cl", "4o", 0.2512, 0.2534, 0.8366]], "relaxed_in": "r²SCAN+rVV10", "starting_structure": "a calculated one from the Alexandria database"}, "ground_state": {"method": "r²SCAN+rVV10", "program": "our DFT code", "energy_above_hull_meV_per_atom": 22, "magnetic_order": "none"}, "run_times": {"this_property": ["Our DFT code, r²SCAN+rVV10 single point with Bader charges (12 atoms, 120 k-points): 7 s on 16 vCPUs (Intel Xeon)."]}}